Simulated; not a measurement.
{"film": "amorphous Ga–Zn oxide (Ga:Zn = 1:1)", "defect": "one H in an oxygen vacancy", "method": "Plane-wave PAW DFT in VASP 6.6.1, with the potentials In_d, Ga_d_GW, Zn, O and H, at 450 eV, in a periodic amorphous cell of about 72 metal atoms, made self-consistent at the one k-point (¼, ¼, ¼). Each run begins with a rough one in PBEsol, which in a charged cell gives a BRMIX warning, as it starts from neutral atoms. Every run is a single point at a structure that r²SCAN relaxed in our DFT code, in a cell that a learned potential had quenched. A defect's structure is a minimum from a search about one site. It needn't be the lowest there, nor its charge the stable one. The cell has one defect for about 100 O, and a uniform background cancels any charge. Its O are matched to the perfect film's by the least movement, which also names any vacant site, and a distance from the defect is from the nearest of that site and its H. r²SCAN and LAK are meta-GGAs, and HSE06 is a screened hybrid. A quadrupole coupling, as NMR sees it, is C_Q = eQV_zz/h, where V_zz is the largest principal value in size of the electric field gradient at the nucleus, with the atoms at rest and no spin. η is that tensor's asymmetry, from 0 to 1, and near 1 the sign of C_Q means little. Q is 2.85783 for ²H, −25.58 for ¹⁷O, 772 for ¹¹⁵In, 107 for ⁷¹Ga and 122 for ⁶⁷Zn, in mb (Pyykkö, Mol. Phys. 116, 1328, 2018), the last good to 8%. The cores are frozen, so their polarisation is left out. The atoms described are any H, any hydroxyl's O, the nearest metal to any H on metal and, where electrons are trapped, the nearby metal or pair of metals whose spheres gain most s electrons in r²SCAN. Beside an H, those must also match the metals that hold the electrons in our DFT code. If that leaves no O or no metal, the most changed one is added, which is that within 4 Å whose 1s level the defect moves most, up or down. In, Ga and Zn count as bonded to O within 2.65, 2.35 and 2.5 Å, and to H within 2.45, 2.2 and 2.25, and H to O within 1.3.", "film's_making": "The film is modelled by 8 cubic, periodic and stoichiometric cells of 162 atoms, with no surface and no hydrogen of their own. A learned potential cooled each from a melt, at 10 K/ps from 1,900 to 700 K, at no pressure. r²SCAN relaxed the cells to zero pressure, though a cube keeps a shear stress of about 1 GPa, and aged them: it put a vacancy (neutral, and +2) or a proton at each O, or a hydride beside each metal atom, relaxed, undid that and relaxed again, and kept any form that was over 0.04 eV lower with no O–O or metal–metal bond. A wider search can still find lower ones. A sputtered or ALD film isn't made so, and its structure may differ.", "known_errors": "Against PySCF's r²SCAN with all electrons in 11 small molecules, the gradients at In, Ga and Zn were on average 10 to 12% too small with the usual potentials, and 2 to 4% with semicore ones, which free the next s and p shells. With either they were about 4% too small at O, and 3% too large at H. In four cells of amorphous InGaZnO₄, semicore potentials raised In's by 10%, Ga's by 9% and Zn's by 4%. No value here is corrected for that. In five defects' cells with the usual potentials, a cutoff of 600 eV or four k-points moved an element's in r²SCAN by under 1% on average. No larger cell was tried, and no second code has repeated a film.", "lab_check": "Against seven measured couplings of Zn, Ga and O in crystalline oxides and hydroxides, r²SCAN's median miss was 20%, which misses our bar of 15%, LAK's 20% and HSE06's 18%. r²SCAN's were 20 to 26% too small at three Ga, 43% at the one Zn, and up to 17% too large at three O. With semicore potentials, which we tried afterwards, its median miss was 18%. We found none at In or H, or in a film.", "series": "Quadrupole couplings: single H atoms in oxygen vacancies in amorphous Ga–Zn oxide (Ga:Zn = 1:1)", "cell": {"name": "cell 8, site 138", "atoms_with_no_defect": "Ga36 Zn36 O90", "side_Å": 12.65, "film's_density_g/cm³": 5.17}, "charge": "−1", "hydrogen_is": "H on metal", "metals_about_the_vacant_site_in_the_perfect_film": "Ga2Zn", "atoms_within_4_Å_of_the_defect_or_described_below,_by_their_numbers_in_this_cell,_xyz_in_Å": "the vacant site: -0.73 -0.34 0.98; H 161: 0.00 0.00 0.00; Ga 24: 1.37 0.03 0.71; Zn 71: -1.97 0.77 0.88; Ga 0: -1.70 -1.59 1.64; O 81: 1.79 1.90 0.74; O 120: -0.39 -2.54 2.58; O 130: 2.60 -0.90 -0.34; O 144: 0.48 1.80 -2.15; O 157: 1.80 -0.60 2.37; O 114: -1.36 2.66 0.25; O 149: 0.02 1.74 3.07; O 73: 0.40 -3.08 -0.41; O 78: -3.56 0.31 -0.31; O 86: -2.34 -3.04 0.53; Zn 37: 2.13 2.17 -1.18; Ga 7: 1.87 -2.31 -1.33; O 113: -2.91 1.47 2.60; Ga 5: -0.97 2.80 -1.54; Zn 54: 0.91 0.20 3.86; O 87: -2.91 -1.77 3.25; Zn 44: 0.23 3.04 1.64; Ga 21: -1.56 1.49 3.90; O 155: -2.09 -2.00 -2.07; Zn 45: 0.87 -3.50 1.53; Ga 30: -1.33 -3.30 -1.03; Ga 29: -3.57 -1.19 -1.32; O 133: -0.96 -0.13 4.79; Zn 68: -1.08 -2.09 4.36; Zn 39: -3.96 -0.09 3.21; O 99: 1.58 -2.03 -3.05", "about_this_form": ["Its H is bonded as at charge +1, and metals nearby trap the two further electrons. Except in Ga-rich films with no In, such forms nearly always lie over their site's form at +1 in HSE06, even with the Fermi level at the conduction edge."], "nuclei": [{"nucleus": "²H of atom 161", "is": "an H on metal", "neighbours_(and_how_many_O_each_metal_has)": "Ga at 1.54 Å (3 O); nearest O at 2.71 and 2.78 Å", "C_Q_MHz": {"r²SCAN": 0.081, "LAK": 0.084, "HSE06": 0.081}, "η": {"r²SCAN": 0.07, "LAK": 0.08, "HSE06": 0.08}}, {"nucleus": "¹⁷O of atom 120", "is": "the most changed O within 4 Å", "neighbours_(and_how_many_O_each_metal_has)": "Ga at 1.87 Å (3 O), Zn at 1.91 Å (4 O), Zn at 1.96 Å (4 O)", "from_the_defect_Å": 2.74, "in_the_perfect_film": "Ga at 1.82 Å (4 O), Zn at 1.96 Å (4 O), Zn at 2.00 Å (4 O)", "moved_from_there_Å": 0.35, "in_the_perfect_film_in_r²SCAN": {"C_Q_MHz": 5.49, "η": 0.33}, "C_Q_MHz": {"r²SCAN": 4.86, "LAK": 4.6, "HSE06": 5.04}, "η": {"r²SCAN": 0.4, "LAK": 0.38, "HSE06": 0.41}}, {"nucleus": "⁷¹Ga of atom 24", "is": "the nearest metal to an H on metal", "neighbours": "O at 1.82, 1.87 and 1.92 Å; H at 1.54 Å; nearest metal Zn at 2.96 Å", "from_the_defect_Å": 1.54, "in_the_perfect_film": "O at 1.81, 1.82, 1.88 and 1.93 Å; nearest metal Zn at 3.07 Å", "moved_from_there_Å": 0.35, "in_the_perfect_film_in_r²SCAN": {"C_Q_MHz": 12.6, "η": 0.94}, "C_Q_MHz": {"r²SCAN": -30.2, "LAK": -30.0, "HSE06": -31.1}, "η": {"r²SCAN": 0.28, "LAK": 0.28, "HSE06": 0.29}}, {"nucleus": "⁷¹Ga of atom 0", "is": "a metal with a share of the trapped electrons", "neighbours": "O at 1.87, 1.93 and 2.02 Å; nearest metal Zn at 2.50 Å", "from_the_defect_Å": 1.72, "in_the_perfect_film": "O at 1.82, 1.87, 1.87 and 1.87 Å; nearest metal Zn at 3.01 Å", "moved_from_there_Å": 0.41, "s_electrons_gained_in_r²SCAN": 0.17, "in_the_perfect_film_in_r²SCAN": {"C_Q_MHz": 10.1, "η": 0.72}, "C_Q_MHz": {"r²SCAN": -34.8, "LAK": -36.3, "HSE06": -36.4}, "η": {"r²SCAN": 0.56, "LAK": 0.54, "HSE06": 0.54}}, {"nucleus": "⁶⁷Zn of atom 71", "is": "a metal with a share of the trapped electrons", "neighbours": "O at 2.03, 2.08 and 2.09 Å; nearest metal Ga at 2.50 Å", "from_the_defect_Å": 1.66, "in_the_perfect_film": "O at 1.94, 1.95, 1.97 and 2.02 Å; nearest metal Zn at 3.07 Å", "moved_from_there_Å": 0.36, "s_electrons_gained_in_r²SCAN": 0.05, "in_the_perfect_film_in_r²SCAN": {"C_Q_MHz": -13.0, "η": 0.66}, "C_Q_MHz": {"r²SCAN": -16.7, "LAK": -17.8, "HSE06": -17.9}, "η": {"r²SCAN": 0.42, "LAK": 0.4, "HSE06": 0.39}}], "other_atoms_within_4_Å": {"columns": "the atom (and its neighbours), its distance from the defect in Å, C_Q in MHz in the perfect film in r²SCAN, the same here in r²SCAN, LAK and HSE06, and η here in r²SCAN", "rows": ["O 81 (Ga2Zn2) 2.71 -3.45 -2.48 -2.40 -2.59 0.54", "O 130 (Ga3, was Ga2) 2.78 -4.85 5.71 5.41 5.86 0.37", "O 144 (Ga2Zn) 2.85 4.91 5.28 4.91 5.44 0.47", "O 157 (GaZn2) 2.90 4.88 4.91 4.64 5.08 0.41", "O 114 (GaZn3) 3.00 2.75 2.90 2.72 3.02 0.56", "O 149 (GaZn2) 3.04 4.08 3.81 3.48 4.00 0.61", "O 73 (Ga2Zn) 3.13 5.46 5.49 5.13 5.67 0.63", "O 78 (Ga2Zn) 3.17 5.69 5.47 5.14 5.65 0.59", "O 86 (Ga2Zn) 3.18 -3.03 3.23 3.04 3.32 0.61", "Zn 37 (4 O) 3.26 13.9 13.2 13.4 13.6 0.35", "Ga 7 (4 O) 3.26 -17.2 -17.5 -17.4 -18.3 0.10", "O 113 (GaZn3) 3.27 -2.62 -2.73 -2.66 -2.82 0.16", "Ga 5 (4 O) 3.34 8.4 11.9 11.9 12.2 0.85", "Zn 54 (4 O) 3.36 25.4 27.3 27.6 27.5 0.17", "O 87 (Ga2Zn2, was Ga2Zn) 3.46 5.64 -2.59 -2.46 -2.68 0.91", "Zn 44 (5 O) 3.46 19.5 18.8 19.2 19.0 0.65", "Ga 21 (4 O) 3.54 -20.8 -21.8 -21.8 -22.7 0.68", "O 155 (Ga3) 3.56 4.57 4.54 4.18 4.74 0.29", "Zn 45 (4 O) 3.59 25.9 33.5 34.2 34.1 0.76", "Ga 30 (4 O) 3.63 13.3 9.5 9.5 9.8 0.98", "Ga 29 (4 O) 3.75 18.5 21.0 21.2 21.7 0.91", "O 133 (GaZn3) 3.82 4.40 3.57 3.37 3.68 0.54", "Zn 68 (4 O) 3.82 22.1 26.6 27.2 27.3 0.50", "Zn 39 (4 O) 3.93 12.0 -12.2 -12.3 -12.4 0.76", "O 99 (Ga2) 3.99 -6.27 -6.03 -5.54 -6.34 0.38"]}, "run_times": ["r²SCAN ground state, with core levels and field gradients, in VASP, 2 runs (162 atoms): 551 to 957 s each on 16 vCPUs (AMD EPYC).", "LAK ground state, with core levels and field gradients, in VASP (162 atoms): 385 s on 16 vCPUs (AMD EPYC).", "HSE06 ground state, with core levels and field gradients, in VASP (162 atoms): 3,108 s on 16 vCPUs (AMD EPYC)."]}